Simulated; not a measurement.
{"material": "amorphous Ge₇₄Bi₂₀Al₆ oxide", "nominal_atomic_percent": {"Al": 2.09, "Bi": 6.97, "Ge": 25.78, "O": 65.16}, "how_its_cells_were_made": "The learned potential PET-MAD-S 1.6 cooled 6 melts of about 100 atoms (starting temperature 3300 to 3700 K) at 72 to 82 K/ps, with its pressure corrected to DFT's, to 45% of their starting temperature, and then to 300 K in a few ps. VASP, in r²SCAN+rVV10 without spin, then relaxed each glass's atoms and volume at 0 K. Springs kept the hot anions from pairing. So fast a quench leaves more disorder than a real glass has, and the composition may really crystallise or unmix.", "cell": "Number 6 of 6. One cell's values scatter about the glass's.", "atoms_in_the_cell": {"Al": 1, "Bi": 7, "Ge": 26, "O": 64}, "structure": {"method": "A learned potential's quench, last relaxed in r²SCAN+rVV10 by our DFT code.", "cubic_cell_side_angstrom": 11.659, "positions_angstrom": {"Al": [[9.2, 6.94, 11.54]], "Bi": [[6.32, 7.85, 3.96], [0.14, 5.84, 9.34], [10.28, 3.6, 7.13], [7.56, 5.12, 8.48], [11.34, 4.42, 3.57], [1.69, 7.37, 2.72], [10.5, 9.61, 10.24]], "Ge": [[11.41, 11.22, 3.09], [3.26, 6.42, 11.26], [5.92, 3.09, 2.99], [8.5, 10.18, 4.16], [7.81, 4.43, 4.98], [11.01, 2.88, 10.32], [6.31, 11.14, 6.31], [3.2, 4.53, 3.93], [1.1, 1.12, 0.48], [9.37, 11.33, 7.42], [4.98, 5.51, 6.22], [3.58, 10.89, 11.62], [2.77, 10.87, 3.05], [7.91, 5.38, 2.09], [6.71, 11.35, 10.84], [8.35, 1.85, 9.39], [6.14, 7.44, 10.92], [6.52, 9.09, 8.42], [1.31, 4.28, 0.64], [2.43, 8.85, 9.5], [9.06, 8.42, 6.35], [2.53, 7.56, 6.77], [7.74, 9.43, 1.06], [4.79, 0.48, 3.96], [9.59, 1.32, 4.78], [0.13, 6.67, 5.74]], "O": [[7.97, 3.0, 8.14], [9.25, 5.62, 1.02], [9.54, 0.64, 8.96], [9.99, 5.28, 8.52], [3.68, 9.75, 10.32], [11.47, 4.27, 11.34], [4.99, 6.22, 11.35], [9.28, 2.87, 10.51], [0.34, 11.55, 1.45], [0.17, 3.41, 8.88], [0.9, 9.44, 10.03], [8.42, 8.16, 4.67], [1.23, 6.42, 7.31], [11.37, 4.9, 5.78], [10.47, 7.4, 10.36], [7.94, 11.05, 0.4], [10.49, 7.49, 6.61], [2.6, 4.77, 11.25], [7.63, 0.11, 7.25], [8.67, 5.24, 3.68], [11.04, 1.14, 3.76], [3.27, 6.23, 3.47], [7.24, 10.12, 9.66], [1.64, 3.81, 4.01], [6.35, 5.86, 5.1], [3.84, 4.38, 5.55], [4.31, 3.72, 2.81], [5.2, 11.5, 0.03], [9.94, 9.81, 8.18], [5.24, 0.7, 5.64], [1.55, 7.82, 5.33], [2.94, 10.19, 1.44], [5.84, 1.34, 2.84], [6.89, 6.79, 2.19], [7.44, 9.59, 2.76], [7.68, 6.7, 10.69], [8.33, 0.33, 4.15], [11.59, 1.33, 10.87], [5.46, 10.06, 7.42], [2.72, 7.11, 9.7], [5.61, 4.92, 7.69], [10.09, 10.11, 3.19], [6.23, 8.83, 0.35], [2.59, 7.47, 0.75], [6.55, 3.27, 4.63], [10.2, 0.87, 6.39], [9.25, 3.02, 4.89], [2.58, 9.0, 7.76], [1.22, 10.41, 3.72], [8.46, 4.98, 6.49], [11.54, 6.53, 3.94], [2.55, 0.61, 11.34], [4.34, 10.39, 3.78], [0.92, 5.43, 1.86], [4.17, 7.08, 6.43], [1.4, 2.65, 1.29], [7.02, 3.86, 1.85], [9.37, 10.12, 5.86], [3.13, 0.91, 3.39], [7.73, 8.15, 7.5], [9.14, 8.54, 0.62], [6.9, 1.27, 10.16], [5.63, 7.87, 9.28], [6.83, 10.08, 5.04]]}}, "density": {"method": "The volume that VASP's r²SCAN+rVV10 gave after the learned potential's quench.", "known_error": "It was 4% from the measured density (root mean square) in 45 oxide glasses and dense films.", "g_per_cm3": 4.61}, "thermal_conductivity": {"method": "Calculated by the harmonic theory of Allen and Feldman, in r²SCAN+rVV10 without spin, by our plane-wave PAW DFT code. That relaxed the cell's atoms again at its volume, to 0.003 eV/Å, and found its force constants by perturbation theory, at 500 eV and Γ. They were interpolated to 4×4×4 wavevectors, with the long-ranged forces of the Born charges. A mode's diffusivity sums its couplings to the others by the heat flux, and we gave that sum's delta function a Gaussian's standard deviation of 1.1 meV, which is four spacings of the lower half of the modes. The modes have Bose–Einstein statistics, and the structure is frozen at every temperature. Anharmonicity, the long free paths of sound waves, any electrons' heat and a film's interfaces are left out.", "known_error": "It usually reads low, and it failed its check on films. For about 55 bulk oxide glasses at room temperature, it gave a median 0.8 of the measured value, and 0.65 to 1.1 for eight in ten. About a quarter of those were measured as diffusivities, which we multiplied by our own heat capacities. For 19 oxide and nitride films the median was 0.8 too, but that range was 0.5 to 1.6, and it predicted the changes between one laboratory's films no better than assuming none. In–Zn and In–Ga–Zn oxides read 0.45 to 0.75, and no oxide of Hf or Zr could be checked. Other temperatures are nearly unchecked, and the cold values can be much lower still, as Si₃N₄'s was at 100 K.", "cautions": ["Some of these results are doubtful; see the notes after them."], "at_300_k_w_per_m_k": 0.451, "along_x_y_and_z_at_300_k_w_per_m_k": [0.463, 0.421, 0.469], "by_temperature_w_per_m_k": {"100 K": 0.28, "150 K": 0.351, "200 K": 0.396, "250 K": 0.428, "300 K": 0.451, "400 K": 0.482, "500 K": 0.501, "600 K": 0.512}, "notes_on_the_results": {"cautions": ["In this cell, some interpolated modes away from Γ are imaginary, and are left out."]}}, "dielectric_response": {"method": "Perturbation theory in r²SCAN+rVV10 by our DFT code, on a shifted 2×2×2 mesh, with the ions' part from the harmonic modes at Γ. One soft mode can dominate that part in a cell.", "known_error": "These weren't themselves checked against measurements. In 356 oxide cells both constants were a median 2% above those of a method in VASP, whose static constant erred by about 25% against measured oxides. That one was 1.6 to 1.8 times too high for five of nine films with much La or Zr, and only 0.4 to 0.6 of the four highest measured constants, those of Nb₂O₅, SrTa₂O₆, LaLuO₃ and a bismuth borate.", "electronic_dielectric_constant": 3.03, "static_dielectric_constant": 8.39, "mean_born_charges_e": {"Al": 2.59, "Bi": 3.69, "Ge": 3.35, "O": -1.81}}, "run_times": ["r²SCAN+rVV10 relaxation, perturbation theory with a field and Allen–Feldman sums in our DFT code (98 atoms): 701 s on 16 vCPUs (AMD EPYC)."]}